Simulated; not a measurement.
{"conductor": "IrAl (CsCl type)", "grain_boundary": "asymmetric 43.2° boundary (5 -8 4)/(-10 -2 1) (Σ35)", "series": ["Asymmetric high-angle grain boundaries in IrAl (CsCl type)", "The asymmetric 43.2° boundary (5 -8 4)/(-10 -2 1) (Σ35) in cubic conductors"], "method_of_the_energies": "Plane-wave PAW DFT in our DFT code, at 0 K, without vibrations or spin–orbit coupling. The periodic cell has 216 atoms, and two boundaries about 16 Å apart, which an inversion makes alike. r²SCAN relaxed its atoms (to 0.015 eV/Å, on a coarser mesh, and without the program's test for saddles) and its third vector. The energies are single points on a mesh of 24 k-points in the whole zone, in a single layer along the normal, with a Gaussian smearing of 0.15 eV extrapolated to none, and with the search for lower electronic states on. Those in PBEsol and RPBE are on r²SCAN's structures, scaled evenly to each method's own bulk volume. The plane waves fade out smoothly around 570 eV in r²SCAN, 450 eV in PBEsol and 450 eV in RPBE. The boundary's energy is the excess over the perfect crystal, on the same k-points in the plane, so that much of their error cancels.", "method_of_the_resistance": "Landauer transmission at zero bias between two semi-infinite perfect crystals, from plane-wave PAW DFT in our DFT code, in r²SCAN, PBEsol, LAK (the meta-GGA of Lebeda, Aschebrock and Kümmel) and PBEsol+SOC (with spin–orbit coupling), all on one structure. The junction's potential comes from a slab of 315 atoms, with about 15 Å or more of each crystal, k-points that span 38 Å or more, a Gaussian smearing of 0.1 eV and no search for lower electronic states. Each crystal's potential comes from a bulk run of its own. The plane waves fade out smoothly around 570 eV in r²SCAN, 330 eV in PBEsol, 570 eV in LAK and 330 eV in PBEsol+SOC. The conductance per area, G, is averaged over the electrons' energies at 300 K, with the atoms at rest, and is summed over 58 inequivalent k-points in r²SCAN, on a fixed mesh of 14×8. With G₁ and G₂ the perfect crystals' ballistic conductances, the specific resistance is 1/G − (1/G₁ + 1/G₂)/2, a formula that takes the arriving electrons' directions to be randomised. 1 fΩ m² is 10⁻¹⁵ Ω m². The junction is one boundary of the periodic cell, cut midway to the next on each side, and not relaxed again. The program's second, refined self-consistent run was left out.", "structure_found_by": "Learned potentials only proposed the structures. 4 independent searches, and one more from their best, made 19,760 trials on the learned NEP89 and PET-MAD-XS, many with annealing, that varied the grains' slide and the boundary's number of atoms, and exchanged unlike atoms, at the crystal's own composition. The learned PET-MAD ranked the best, and another learned potential annealed the lowest again. r²SCAN relaxed 11 candidates, and this is the lowest that ended soundly, as the relaxation's mesh ranked them. No larger repeat was tried, and the search kept the boundary to a layer about 10 Å thick.", "tests": "These tests began from our usual meshes, which have a single layer of k-points along the normal. We tested one randomly drawn high-angle boundary in each of nine conductors, in r²SCAN. Grains about 1.7 times as thick changed the energy by at most 3%. Outside MoSi2, they changed the resistance by 4% in Cu and by under 2% in the rest. In six, 18 Å of each crystal in place of 11, and a finer sum over k-points, each changed the resistance by under 1%. MoSi2's changed by 7% with a longer slab and by 2% with a finer sum. Searches twice as long, from other seeds, changed the energy by at most 1.9% for eight boundaries in elemental metals and eight in compounds, but two of their resistances by 5 and 9%. For one boundary each in CoAl, RhAl, IrAl, NiSi and NiSi2, 22 Å of each crystal in place of 15 changed the resistance by at most 0.4%, though a crystal's potential had strayed by up to 0.5 eV. On 15 ordered grain boundaries in 11 conductors, 25 Å of each crystal in the slab changed the resistance by at most 0.5%. As a second code, SIESTA with TBtrans repeated 21 of our smaller general boundaries and faults in PBEsol, on the same structures and by the same formula. Of those, 9 had guests, and all were drawn at random. Our DFT code's whole resistance differed from SIESTA's by a median 0.9%, and by at most 19%.", "lab_check": "We found no usable measurement of the resistance of a boundary or fault in such a compound. On elemental metals' clean boundaries this method missed its lab check, as in earlier studies, since real polycrystals resisted up to several times as much. These energies haven't been compared with measurements.", "geometry": {"chosen": "At random, from the boundaries with unlike planes on the two sides that fit a small periodic cell, are turned by over 15° and lie over 10° from a symmetric one, leaving out those near Σ3 to Σ11. It stands for a general boundary, but isn't a draw from a real film's.", "lower grain": {"plane": "(5 -8 4)", "along_x": "[0 -1 -2]"}, "upper grain": {"plane": "(-10 -2 1)", "along_x": "[0 -1 -2]"}, "disorientation_deg": 43.2, "that_smallest_equivalent_rotation's_axis_from_the_boundary's_normal_deg": 38, "sigma": 35, "largest_strain_of_either_grain_in_the_plane_percent": 0.0, "r²SCAN_lattice_constants_A": [2.994, 2.994, 2.994]}, "doubts": ["Some of these results are doubtful; see the notes after them."], "energy_J_m2": {"r²SCAN": 1.61, "PBEsol": 1.56, "RPBE": 1.37}, "resistance": {"r²SCAN": {"specific_resistance_fOhm_m2": 7.35, "conductance_per_fOhm_m2": 0.09501, "perfect_crystal's_ballistic_conductance_per_fOhm_m2": {"lower grain": 0.309, "upper grain": 0.321}, "percent_of_channels_reflected": {"lower grain": 69.3, "upper grain": 70.4}, "percent_that_must_reflect_for_want_of_a_channel_at_the_same_wavevector_of_this_cell": {"lower grain": 11.0, "upper grain": 14.0}, "change_in_the_resistance_on_every_other_k_point_percent": 7.0}, "PBEsol": {"specific_resistance_fOhm_m2": 6.72, "conductance_per_fOhm_m2": 0.1026, "perfect_crystal's_ballistic_conductance_per_fOhm_m2": {"lower grain": 0.324, "upper grain": 0.338}, "percent_of_channels_reflected": {"lower grain": 68.3, "upper grain": 69.6}, "percent_that_must_reflect_for_want_of_a_channel_at_the_same_wavevector_of_this_cell": {"lower grain": 10.0, "upper grain": 13.0}, "change_in_the_resistance_on_every_other_k_point_percent": 7.1}, "LAK": {"specific_resistance_fOhm_m2": 8.88, "conductance_per_fOhm_m2": 0.08073, "perfect_crystal's_ballistic_conductance_per_fOhm_m2": {"lower grain": 0.284, "upper grain": 0.286}, "percent_of_channels_reflected": {"lower grain": 71.6, "upper grain": 71.8}, "percent_that_must_reflect_for_want_of_a_channel_at_the_same_wavevector_of_this_cell": {"lower grain": 13.0, "upper grain": 13.0}, "change_in_the_resistance_on_every_other_k_point_percent": 15.8}, "PBEsol+SOC": {"specific_resistance_fOhm_m2": 7.7, "conductance_per_fOhm_m2": 0.09178, "perfect_crystal's_ballistic_conductance_per_fOhm_m2": {"lower grain": 0.306, "upper grain": 0.319}, "percent_of_channels_reflected": {"lower grain": 70.0, "upper grain": 71.2}, "percent_that_must_reflect_for_want_of_a_channel_at_the_same_wavevector_of_this_cell": {"lower grain": 8.0, "upper grain": 12.0}, "change_in_the_resistance_on_every_other_k_point_percent": 2.3}}, "its_range_across_methods_as_percent_of_their_mean": 28.1, "resistivity_that_one_such_boundary_across_a_line_every_10_nm_would_add_uOhm_cm": {"r²SCAN": 73.5, "PBEsol": 67.2, "LAK": 88.8, "PBEsol+SOC": 77.0}, "resistance_over_that_of_a_wall_that_scatters_every_electron_at_random": {"r²SCAN": 2.3, "PBEsol": 2.2, "LAK": 2.5, "PBEsol+SOC": 2.4}, "copper_by_the_same_methods": {"of": "the same boundary", "specific_resistance_fOhm_m2": {"r²SCAN": 0.178, "PBEsol": 0.177, "LAK": 0.183}, "this_one's_over_that": {"r²SCAN": 41, "PBEsol": 38, "LAK": 49}}, "another_form_of_this_boundary": {"about": "In r²SCAN, the highest form on which one of the searches ended, as the relaxation's mesh ranked them.", "energy_J_m2": 1.61, "specific_resistance_fOhm_m2": 7.94}, "the_boundary": {"about": "In r²SCAN, against the perfect crystal with as many atoms. An atom is disturbed if its dozen or so nearest neighbours lie, as a root mean square, over 0.26 Å from their places on either side, where one of the wrong element counts as missing.", "repeat's_area_A2": 91.8, "excess_volume_A3_per_A2": 0.46, "disturbed_atoms_per_nm2": 41.4, "thickness_of_their_layer_A": 6.9, "change_in_pairs_within_2.79_A_per_nm2": {"Al–Al": 12.0, "Al–Ir": -33.8, "Ir–Ir": 3.3}, "shortest_distances_A": {"Al–Al": {"here": 2.56, "in_the_bulk": 2.99}, "Al–Ir": {"here": 2.4, "in_the_bulk": 2.59}, "Ir–Ir": {"here": 2.65, "in_the_bulk": 2.99}}, "roomiest_hole's_distance_to_its_atoms_A": {"here": 2.15, "in_the_bulk": 1.67}}, "structure": {"repeat_in_the_plane_A": [[6.6939, 0.0, 0.0], [0.0, 13.7184, 0.0]], "lower_crystal": {"fills_the_heights_below_A": -0.073, "vectors_A": [[-6.6939, 0.0, 0.0], [0.0, -13.7184, 0.0], [2.6776, 3.2663, 0.2921]], "atoms_A": [["Ir", 5.355, -1.633, -0.146], ["Al", 3.347, 0.0, 0.0]]}, "atoms_between_A": [["Al", 3.347, 0.0, 0.0], ["Ir", 1.341, 1.617, 0.139], ["Al", 6.023, 3.242, 0.256], ["Ir", 4.02, 4.878, 0.41], ["Al", 2.015, 6.53, 0.565], ["Ir", 0.006, 8.176, 0.745], ["Al", 4.695, 9.815, 0.932], ["Ir", 2.693, 11.435, 1.049], ["Al", 0.681, 13.062, 1.19], ["Ir", 5.36, 0.964, 1.31], ["Al", 3.348, 2.583, 1.447], ["Ir", 1.341, 4.225, 1.548], ["Al", 6.034, 5.871, 1.709], ["Ir", 4.015, 7.525, 1.882], ["Al", 2.031, 9.161, 2.087], ["Ir", 0.016, 10.796, 2.204], ["Al", 4.713, 12.398, 2.39], ["Ir", 2.707, 0.288, 2.488], ["Al", 0.682, 1.925, 2.643], ["Ir", 5.366, 3.557, 2.721], ["Al", 3.356, 5.198, 2.851], ["Ir", 1.353, 6.852, 3.01], ["Al", 6.05, 8.512, 3.242], ["Ir", 4.054, 10.132, 3.414], ["Al", 2.055, 11.75, 3.6], ["Ir", 0.033, 13.366, 3.672], ["Al", 4.722, 1.275, 3.862], ["Ir", 2.693, 2.889, 3.878], ["Al", 0.675, 4.515, 4.002], ["Ir", 5.349, 6.194, 4.107], ["Al", 3.346, 7.868, 4.491], ["Ir", 1.396, 9.463, 4.53], ["Al", 6.124, 11.112, 4.823], ["Ir", 4.11, 12.704, 4.892], ["Al", 2.06, 0.618, 4.979], ["Ir", 0.036, 2.259, 5.103], ["Al", 4.694, 3.868, 5.203], ["Ir", 2.664, 5.492, 5.236], ["Al", 0.72, 7.185, 5.471], ["Ir", 5.448, 8.82, 5.679], ["Ir", 1.5, 12.047, 6.07], ["Al", 3.47, 10.409, 6.088], ["Ir", 4.028, 1.646, 6.284], ["Al", 6.145, 13.658, 6.288], ["Ir", 0.02, 4.871, 6.374], ["Al", 4.616, 6.512, 6.485], ["Al", 1.964, 3.261, 6.657], ["Al", 1.007, 9.651, 7.133], ["Ir", 1.473, 0.938, 7.337], ["Ir", 5.655, 11.236, 7.354], ["Al", 3.825, 13.138, 7.442], ["Al", 2.115, 6.062, 7.559], ["Ir", 4.044, 4.342, 7.572], ["Al", 5.922, 2.449, 7.728], ["Ir", 6.532, 7.391, 7.828], ["Ir", 3.697, 8.605, 7.95], ["Al", 0.139, 4.894, 8.801], ["Ir", 2.037, 12.39, 8.849], ["Ir", 6.181, 0.047, 8.975], ["Al", 4.363, 6.355, 9.077], ["Ir", 3.544, 1.42, 9.267], ["Al", 1.666, 7.85, 9.338], ["Al", 5.644, 9.12, 9.383], ["Ir", 0.902, 2.605, 9.62], ["Al", 2.942, 10.262, 9.687], ["Al", 0.037, 11.458, 9.909], ["Ir", 4.914, 3.937, 10.042], ["Ir", 2.271, 5.307, 10.177], ["Al", 4.167, 12.793, 10.215], ["Al", 1.539, 0.368, 10.571], ["Ir", 6.323, 6.632, 10.615], ["Al", 5.57, 1.642, 10.848], ["Ir", 3.626, 7.952, 10.886], ["Al", 2.88, 2.984, 11.181], ["Ir", 0.889, 9.248, 11.203], ["Ir", 4.904, 10.516, 11.426], ["Al", 0.257, 4.28, 11.521], ["Ir", 2.203, 11.807, 11.688], ["Al", 4.267, 5.603, 11.844], ["Ir", 6.21, 13.105, 11.958], ["Al", 1.624, 6.91, 12.129], ["Ir", 3.55, 0.706, 12.237], ["Al", 5.609, 8.244, 12.465], ["Ir", 0.885, 2.002, 12.564], ["Al", 2.905, 9.552, 12.739], ["Ir", 4.915, 3.302, 12.883], ["Al", 0.211, 10.857, 13.021], ["Ir", 2.243, 4.613, 13.169], ["Al", 4.216, 12.14, 13.261], ["Ir", 6.274, 5.931, 13.474], ["Al", 1.545, 13.432, 13.538], ["Ir", 3.589, 7.236, 13.768], ["Al", 5.567, 1.014, 13.838], ["Ir", 0.91, 8.538, 14.095], ["Al", 2.9, 2.321, 14.144], ["Ir", 4.913, 9.843, 14.38], ["Al", 0.222, 3.628, 14.459], ["Ir", 2.232, 11.154, 14.632], ["Al", 4.253, 4.935, 14.762], ["Ir", 6.241, 12.453, 14.912], ["Al", 1.576, 6.246, 15.073], ["Ir", 3.563, 0.041, 15.173], ["Al", 5.594, 7.551, 15.378], ["Ir", 0.888, 1.341, 15.471], ["Al", 2.914, 8.855, 15.673], ["Ir", 4.905, 2.644, 15.79], ["Al", 0.233, 10.158, 15.959], ["Ir", 2.231, 3.952, 16.083], ["Al", 4.243, 11.465, 16.233]], "upper_crystal": {"fills_the_heights_above_A": 16.306, "vectors_A": [[-6.6939, 0.0, 0.0], [0.0, -13.7184, 0.0], [-2.6776, 1.3065, 0.2921]], "atoms_A": [["Ir", 6.251, -1.927, 17.84], ["Al", 4.243, -2.254, 16.233]]}}, "notes_on_the_results": {"doubts": ["In r²SCAN another form, within 0.01 J/m² of this one, resists 8% more.", "In r²SCAN, PBEsol, LAK and PBEsol+SOC: a crystal's potential in the slab strays from its bulk's by over 0.15 eV somewhere, so the slab may be too short.", "In LAK: the sum over k-points may be over 5% off."]}, "run_times": ["r²SCAN relaxation of the bulk, in our DFT code (2 atoms): 7 s on 16 vCPUs (AMD EPYC).", "search for the boundary's low forms, on the learned potentials NEP89, PET-MAD-XS and PET-MAD, 5 runs: 5,449 to 5,493 s each on 32 vCPUs (AMD EPYC, Intel Xeon).", "anneals by molecular dynamics, and relaxations with a learned potential, and not DFT, 3 runs (208 to 214 atoms): 267 to 305 s each on one shared H100.", "r²SCAN relaxation of a form of the boundary, in our DFT code, 6 runs (206 to 220 atoms): 166 to 431 s each on 16 vCPUs (AMD EPYC, Intel Xeon, Intel Xeon 6975P-C).", "r²SCAN single points of the grains' perfect crystals, in our DFT code, 2 runs (2 atoms): 12 to 173 s each on 16 vCPUs (Intel Xeon).", "r²SCAN relaxation of a form of the boundary, in our DFT code, 5 runs (208 to 216 atoms): 14 to 22 s each on one H100.", "r²SCAN single point of the bicrystal, in our DFT code, 2 runs (214 to 216 atoms): 87 to 93 s each on one H100.", "PBEsol relaxation of the bulk, in our DFT code (2 atoms): 7 s on one H200.", "PBEsol single point of the bicrystal, in our DFT code (216 atoms): 41 s on one H100.", "PBEsol single points of the grains' perfect crystals, in our DFT code (2 atoms): 102 s on 16 vCPUs (Intel Xeon).", "RPBE relaxation of the bulk, in our DFT code (2 atoms): 13 s on one H200.", "RPBE single point of the bicrystal, in our DFT code (216 atoms): 50 s on one H100.", "RPBE single points of the grains' perfect crystals, in our DFT code (2 atoms): 47 s on 16 vCPUs (AMD EPYC 9755).", "r²SCAN transmission in our DFT code, 2 runs (314 to 315 atoms): 218 to 229 s each on one H100.", "PBEsol transmission in our DFT code (315 atoms): 137 s on one H100.", "LAK transmission in our DFT code (315 atoms): 224 s on one H100.", "PBEsol+SOC transmission in our DFT code (315 atoms): 981 s on one H100."]}